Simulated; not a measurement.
{"formula": "Ti3PdZn4", "space_group": "P4/mmm", "property": "electric field gradients and quadrupole couplings", "method": {"name": "r²SCAN", "program": "our DFT code", "known_error": "In our tests on 74 crystals, none a known magnet or with a U, 83 quadrupole couplings lay typically 10% from the measured ones, but small ones can be far off, and in four salts with nearly degenerate d orbitals Fe's Mössbauer splittings were mostly 1.6 to 3 times too large."}, "notes": ["The gradients are for atoms at rest. Vzz is the tensor's principal value of largest size. A coupling is the size of eQVzz/h, for the isotope's tabulated quadrupole moment Q (Stone, IAEA, INDC(NDS)-0833, 2021). A site's number counts its element's sites in the structure's order.", "The gradient at Pd is what is left of large parts that cancel. In our repeats of gradients over 0.3 × 10²¹ V/m² that passed our other checks, our DFT code's and VASP's sizes differed by over a quarter at 3 of 36 sites of Pd and 12 of 55 of Pt.", "The gradients are those of the magnetic state, whose order, uneven filling of the orbitals or slight distortion can give a site a gradient or an asymmetry that the structure's symmetry forbids. Where it makes a site's atoms differ, the largest is given. An NQR line leaves out the hyperfine field of that order, which would split it.", "The remaining notes are on the crystal's structure and ground state.", "r²SCAN can give a metal moments that are too large, or that the real one lacks, and can choose the wrong order."], "caution": "Some of these results are doubtful; see the notes after them.", "structure": {"cell": {"a": 3.099, "c": 12.523}, "sites": [["Ti", "1a", 0, 0, 0], ["Ti", "2g", 0, 0, 0.2543], ["Pd", "1b", 0, 0, 0.5], ["Zn", "2h", 0.5, 0.5, 0.1249], ["Zn", "2h", 0.5, 0.5, 0.3865]], "relaxed_in": "r²SCAN", "starting_structure": "a calculated one from the Alexandria database"}, "values": {"sites": {"Ti1": {"Vzz_1e21_V_per_m2": 0.75, "asymmetry": 0.0, "isotope": "49Ti", "quadrupole_coupling_size_MHz": 4.5, "highest_NQR_line_MHz": 0.965}, "Ti2": {"Vzz_1e21_V_per_m2": -0.5, "asymmetry": 0.0, "isotope": "49Ti", "quadrupole_coupling_size_MHz": 3.0, "highest_NQR_line_MHz": 0.642}, "Pd": {"Vzz_1e21_V_per_m2": -1.15, "asymmetry": 0.0, "isotope": "105Pd", "quadrupole_coupling_size_MHz": 18.4, "highest_NQR_line_MHz": 5.51}, "Zn1": {"Vzz_1e21_V_per_m2": 0.19, "asymmetry": 0.0, "Vzz_axis": "along c", "isotope": "67Zn", "quadrupole_coupling_size_MHz": 0.546, "highest_NQR_line_MHz": 0.164}, "Zn2": {"Vzz_1e21_V_per_m2": -0.33, "asymmetry": 0.0, "Vzz_axis": "along c (towards a neighbouring Zn)", "isotope": "67Zn", "quadrupole_coupling_size_MHz": 0.966, "highest_NQR_line_MHz": 0.29}}}, "ground_state": {"method": "r²SCAN", "program": "our DFT code", "energy_above_hull_meV_per_atom": 71, "magnetic_order": "antiferromagnetic", "kind_of_order_is_decided_in_this_method": false}, "notes_on_the_results": {"notes": ["At Ti1, Ti2 and Pd, a coarser mesh of k-points may change the gradient by up to a quarter, or by 0.04 × 10²¹ V/m² where it is small.", "The remaining notes are on the crystal's structure and ground state.", "Started from a learned potential's guess instead, DFT relaxes the crystal into another form, with space group P4/mmm and 15.07 Å³ per atom, which is 15 meV per atom lower, and which the energy above the hull doesn't count."]}, "run_times": {"this_property": ["Our DFT code, r²SCAN single point with electric field gradients, 4 runs (16 atoms, spin-polarised): from 47 s to 3.2 min (both of those: 900 k-points) on 16 vCPUs (AMD EPYC), summing to 6.5 min."]}}